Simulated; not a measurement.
{"formula": "ZnSnF4", "space_group": "C2/c", "property": "relaxed structure and formation energy", "method": {"name": "r²SCAN", "program": "dft", "known_error": "On oxides and halides in our tests, it missed measured formation enthalpies by 0.07 eV per atom and volumes by 1% on average. Its competing phases and elements may have used any of our builds. Put on one zero, their energies agreed within 0.13 meV per atom in nine of ten, but about one magnetic run in fifty ended in another state."}, "notes": ["A learned potential took the relaxation's first steps, and DFT finished it. No distortion of lower symmetry was looked for, except any that an order of spins or orbitals brings, so the crystal may be unstable against one.", "The values with spin–orbit coupling rest on a further run, with no atom moved. All the others leave it out.", "The hull is built from a list of measured and predicted phases of these elements, in the same method. Most of those were relaxed by a learned potential and then loosely by DFT, which in a few left the potential's cell as it was.", "A label such as F1 counts that element's sites, in the structure's order.", "The formation energy is relative to hcp Zn, grey Sn and F₂ molecules.", "The gap of a halide in r²SCAN is typically 25 to 35% too narrow, by our tests."], "values": {"formation_energy_eV_per_atom": -2.435, "energy_above_hull_meV_per_atom": 64, "cohesive_energy_eV_per_atom": 3.81, "band_gap_eV": 3.37, "gap_is_direct": false, "least_direct_gap_eV": 3.68, "density_g_per_cm3": 5.12, "volume_Å3_per_atom": 14.07, "magnetic_order": "none", "formation_energy_with_spin_orbit_eV_per_atom": -2.428, "band_gap_with_spin_orbit_eV": 3.34, "least_direct_gap_with_spin_orbit_eV": 3.65, "dimensions_of_bonding": 3, "is_polar": false, "nearest_neighbours_Å": {"Zn–F": 1.99, "Sn–F": 2.28}, "neighbours": {"Zn": "6 F (2 at 1.99, 2 at 2.05 and 2 at 2.09 Å) [ZnF₆ octahedron, angles 81 to 109°]", "Sn": "6 F (2 at 2.28, 2 at 2.41 and 2 at 2.60 Å) [2 more F at 2.91 Å]", "F1": "1 Zn at 2.05 Å and 2 Sn at 2.28 and 2.41 Å", "F2": "2 Zn at 1.99 and 2.09 Å (99° apart) and 1 Sn at 2.60 Å"}, "shortest_distances_of_other_pairs_Å": {"Zn–Zn": 3.11, "Zn–Sn": 3.69, "Sn–Sn": 3.8}, "lowest_mixture_of_other_formulas": [{"formula": "ZnF2", "space_group": "P4_2/mnm", "share_of_atoms": 0.5, "formation_energy_eV_per_atom": -2.591, "structure_is_from": "the Materials Project"}, {"formula": "SnF2", "space_group": "Pbcn", "share_of_atoms": 0.5, "formation_energy_eV_per_atom": -2.406, "structure_is_from": "our own calculations"}], "energy_above_that_mixture_meV_per_atom": 64}, "structure": {"cell": {"a": 7.221, "b": 11.169, "c": 5.099, "beta": 124.83}, "sites": [["Zn", "4e", 0, 0.0795, 0.25], ["Sn", "4e", 0, 0.6459, 0.25], ["F", "8f", 0.1425, 0.2108, 0.1378], ["F", "8f", 0.2056, 0.0409, 0.7122]], "relaxed_in": "r²SCAN", "before_relaxation": {"source": "a calculated one from the Alexandria database", "space_group": "C2/c", "cell": {"a": 7.32, "b": 11.472, "c": 5.24, "beta": 126.64}, "sites": [["Zn", "4e", 0, 0.082, 0.25], ["Sn", "4e", 0, 0.6438, 0.25], ["F", "8f", 0.1437, 0.209, 0.1418], ["F", "8f", 0.2166, 0.0354, 0.7165]]}}, "notes_on_the_results": {"notes": ["Through its 6 F, Zn shares edges with 2 Zn, and corners with 8 Sn. Through its 6 F, Sn shares edges with 2 Sn, and corners with 8 Zn.", "Another structure of this formula, one from Alexandria in space group P-1, lies 44 meV per atom below the crystal. That structure has a formation energy of −2.479 eV per atom and 13.5 Å³ per atom, and is listed with 12 atoms in its primitive cell. On its own mesh of k-points, that structure's gap is 3.6 eV in r²SCAN.", "The SnF₂ in the mixture lies 4 meV per atom below a measured form, which is in space group C2/c (COD 1523455).", "No moments survive from a start with parallel spins.", "The band gap is indirect, from Γ to a point near k = (0.54, 0, −0.57). The least direct gap lies at a point near k = (0.51, 0.13, −0.52). Here k is in the reciprocal axes of the conventional cell."]}, "run_times": {"relaxation_and_ground_state": ["The learned potential PET-MAD, first guess at the structure, which DFT may not use (12 atoms): 17 s on 4 vCPUs (AMD EPYC).", "r²SCAN single point, 2 runs (12 atoms): 7 s (36 k-points) and 15 s (60 k-points, spin-polarised) on 4 vCPUs (Intel Xeon).", "r²SCAN relaxation (12 atoms, 60 k-points, 8 steps): 33 s on 4 vCPUs (Intel Xeon).", "r²SCAN relaxation (12 atoms, 240 k-points, 2 steps): 11 s on 16 vCPUs (Intel Xeon).", "r²SCAN single point with band energies (12 atoms, 60 k-points, bands at 119 k-points): 5 s on 16 vCPUs (AMD EPYC).", "r²SCAN single point with band energies, 2 runs (12 atoms, 60 k-points): 14 s (bands at 15 k-points) and 23 s (bands at 40 k-points) on 4 vCPUs (Intel Xeon).", "r²SCAN+SOC single point with band energies (12 atoms, 36 k-points, bands at 14 k-points): 5 s on 16 vCPUs (AMD EPYC).", "Together these used 13 vCPU-minutes."]}}